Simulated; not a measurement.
{"formula": "Mg2BrCl3", "space_group": "R-3m", "property": "point defect", "of": {"defect": "Al on Mg's site", "site": ["Mg", "9e", 0.5, 0, 0]}, "method": {"name": "r²SCAN+rVV10 supercell at one k-point, searched from several starting structures in PBEsol, corrected for its size, and set against HSE06's band edges", "program": "VASP 6.6.1, with our DFT code for the band edges and the permittivity, and pydefect 0.10.1 for the correction"}, "notes": ["Charges from +1 to −1 were calculated, in a supercell of 48 atoms whose images lie 10.4 Å apart. There, at one mean-value k-point, away from Γ, VASP relaxed twelve defect structures with PBEsol, and then, with r²SCAN+rVV10, the best at each charge that the defect held. A relaxation stops, often at its first step in the second functional, once it is predicted to gain under 4 meV more in the first or 8 meV in the second, and that gain is counted. One that runs out of steps may have up to 50 meV left. The size correction (after Kumagai and Oba) uses a static permittivity of 3.5 to 6.3 by axis. Of two sites it is on the one that is lowest at a charge of +1, by 0.10 eV in PBEsol. Its other charges were started only there, and on another site its levels may differ.", "The remaining notes are on the crystal's structure and ground state.", "The gap of a halide in r²SCAN+rVV10 is typically 25 to 35% too narrow, by our tests."], "caution": "Some of these results are doubtful; see the notes after them.", "structure": {"cell": {"a": 7.346, "c": 18.01}, "sites": [["Mg", "3a", 0, 0, 0], ["Mg", "9e", 0.5, 0, 0], ["Br", "6c", 0, 0, 0.2459], ["Cl", "18h", 0.1657, 0.8343, 0.5921]], "relaxed_in": "r²SCAN+rVV10", "starting_structure": "a calculated one from the Alexandria database"}, "values": {"host_band_gap_eV": 6.52, "stable_charges": [1, 0, -1], "transition_levels": [{"charges": "+1/0", "above_valence_band_eV": 4.89, "below_conduction_band_eV": 1.63}, {"charges": "0/-1", "above_valence_band_eV": 5.01, "below_conduction_band_eV": 1.51}], "formation_energy_with_fermi_level_at_valence_band_top_eV": {"+1": -3.04, "0": 1.86, "-1": 6.87}, "formation_energy_with_fermi_level_in_mid_gap_eV": 0.22, "growth_for_these_energies": {"favours_the_defect": "most", "chemical_potentials_from_elements_at_0_K_eV": {"Al": 0.0, "Mg": -1.74}, "in_equilibrium_with": ["elemental Al", "solid MgCl₂ from the Materials Project", "solid AlCl₃ from the Materials Project"]}, "unpaired_electrons": {"+1": 0, "0": 1, "-1": 0}, "capture_of_a_carrier": {"charge_before": 0, "captures": "hole", "zero_phonon_line_eV": 4.89, "relaxation_energy_eV": 1.37, "mean_phonon_energy_meV": 26, "huang_rhys_factor": 52.3, "classical_barrier_to_nonradiative_capture_eV": 2.26, "emission_peak_if_radiative_eV": 3.52, "emission_width_at_300_K_eV": 0.65}}, "ground_state": {"method": "r²SCAN+rVV10", "program": "our DFT code", "energy_above_hull_meV_per_atom": 5, "magnetic_order": "none"}, "notes_on_the_results": {"notes": ["Aligned by the mean electrostatic potential, HSE06's valence-band top lies 0.54 eV below r²SCAN+rVV10's, and its conduction-band bottom 0.04 eV above r²SCAN+rVV10's, whose gap is 5.94 eV with the supercell's settings. Unless it is said below, a deep level stays put while those edges move, so its depth changes by that edge's shift.", "At a charge of +1, it has 4 Cl at 2.34 Å and 2 Br at 2.50 Å, where Mg had 4 Cl at 2.50 Å and 2 Br at 2.64 Å. At a charge of 0, with one unpaired electron and 54% of the atoms' spin on one Al, it has 4 Cl at 2.56 Å and 2 Br at 2.68 Å, where Mg had 4 Cl at 2.50 Å and 2 Br at 2.64 Å. At a charge of −1, it has 4 Cl at 2.81 Å and 2 Br at 2.93 Å, where Mg had 4 Cl at 2.50 Å and 2 Br at 2.64 Å.", "These energies put the crystal 5 meV per atom above its competing phases of other formulas, which is within the functional's error, so it is taken as level with them, which narrows the chemical potentials' range or fixes them.", "At a charge of 0 the defect can capture a hole from the valence-band top, which frees 4.89 eV. The atoms then move, by 3.7 amu^½ Å in mass-weighted distance, and give 1.37 eV to phonons, so the emission peaks at 3.52 eV. Of that relaxation, 0.31 eV is the correction for the cell's size, mostly for the ions' polarisation beyond it. The motion and its forces are only those within the cell. By the forces that set off that motion, the phonons' mean energy is 26 meV, and so the Huang–Rhys factor is 52. That makes the band 0.45 eV wide at half its height in the cold, and 0.65 eV at 300 K. The two states' parabolas cross 2.3 eV up, which is the classical barrier to capture without light. Any error in HSE06's gap passes into these energies. Stiff modes rule the phonons' mean energy, so the Huang–Rhys factor is a lower bound. The hole is taken from its band's edge, though by this method it first traps itself in this crystal, by 0.65 eV, which would lower the zero-phonon line by as much. In our tests in GaN, this method's emission peaks were 0.15 to 0.9 eV too low.", "Br₂ and Cl₂ are taken as no richer than at 1000 K and 1 bar, and all else is at 0 K. With the Fermi level less than 3.04 eV above the valence-band top its energy is below zero, so it would form until it had pushed the Fermi level back.", "The charge 0 is stable by only 0.06 eV, which is within this method's error, so it may not be stable at all. Only the nearest neighbours are listed, so longer bonds may be left out. HSE06 often makes so wide a gap too narrow, by a few tenths of an eV or, in the widest, by over 2 eV, so levels may lie further from one edge or both than is given, and one just inside the true gap may be missed. The edges' error also passes into the formation energies of charged states, and of those with a shallow or localised carrier."], "on_the_method": {"known_error": "Twenty donors' levels were 0.15 eV from measured ones on average, but the seven deeper than 0.1 eV were 0.4 off and the worst 1.4; formation energies were 0.5 eV off for Schottky and Frenkel pairs, nearly all in halides, and a like calculation of neutral oxygen vacancies was 0.8 eV off."}}, "run_times": {"this_property": ["Our DFT code, r²SCAN single point, 2 runs (12 atoms): 6 s (3×3×3 k-mesh) and 7 s (5×5×5 k-mesh) on 4 vCPUs.", "Our DFT code, r²SCAN single point with band energies, 3 runs (12 atoms): from 6 s (3×3×3 k-mesh, bands at 3 k-points) to 8 s (4×4×4 k-mesh, bands at 4 k-points) on 4 vCPUs, summing to 22 s.", "Our DFT code, HSE06 single point (12 atoms, 25 k-points): 17 s on 16 vCPUs (Intel Xeon).", "Our DFT code, r²SCAN DFPT Γ-point phonons, permittivity and Born charges with their ground state (12 atoms, 3×3×3 k-mesh, further k-points of its own for the field's response): 21 s on 16 vCPUs (Intel Xeon).", "pydefect, finite-size charge corrections, 13 runs: 2 to 3 s each on 4 vCPUs, summing to 28 s.", "Its runs, timed or not, include those on the perfect crystal, and any on an element, but not those behind its hull of competing phases."]}}